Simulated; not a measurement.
{"formula": "MgNiMnO(PO4)2", "space_group": "Pnma", "property": "refractive index and optical absorption", "method": {"name": "r²SCAN+U by independent particles, moved to HSE06's gap, without excitons, local fields, phonons or spin–orbit coupling", "program": "dft", "known_error": "We have no test on magnets, and in our tests on 54 other crystals with direct gaps over 1.2 eV, it missed the refractive index measured below the gap by 3% on average."}, "notes": ["The onsets share the error of HSE06's gap. In our tests on 44 magnetic insulators of 3d metals, HSE06 missed the measured gap, mostly an edge of absorption, by 0.7 eV on average, and was usually too wide.", "The remaining notes are on the crystal's structure and ground state.", "In our tests on oxides, the gap in r²SCAN with a U missed measured ones by 0.5 eV on average, and was about as often too wide as too narrow.", "r²SCAN+U can choose the wrong magnetic order, or give one to a crystal that really has none."], "caution": "Some of these results are doubtful; see the notes after them.", "values": {"refractive_index_at_long_wavelengths": 1.89, "electronic_permittivity": 3.56, "refractive_index_at_589_nm": 1.95, "refractive_index_at_589_nm_by_polarisation": {"along a": 1.97, "along b": 1.93, "along c": 1.95}, "birefringence_at_long_wavelengths": 0.041, "birefringence_at_589_nm": 0.039, "abbe_number": null, "onset_of_direct_absorption_at_1_per_μm_eV": 3.12, "onset_above_band_gap_eV": 0.9, "onset_of_direct_absorption_at_10_per_μm_eV": 4.26, "direct_absorption_at_589_nm_per_μm": 0, "efficiency_of_an_ideal_solar_cell_0.5_μm_thick_by_direct_absorption_percent": 5.0}, "structure": {"cell": {"a": 14.07, "b": 6.163, "c": 6.998}, "sites": [["Mg", "4c", 0.2172, 0.25, 0.1085], ["Ni", "4a", 0, 0, 0], ["Mn", "4c", 0.1205, 0.25, 0.6494], ["P", "4c", 0.3032, 0.25, 0.6022], ["P", "4c", 0.4318, 0.25, 0.1317], ["O", "4c", 0.0015, 0.25, 0.5312], ["O", "4c", 0.0615, 0.25, 0.865], ["O", "4c", 0.2284, 0.25, 0.4383], ["O", "4c", 0.2374, 0.25, 0.785], ["O", "4c", 0.4836, 0.25, 0.3213], ["O", "8d", 0.1392, 0.5584, 0.6203], ["O", "8d", 0.1395, 0.5399, 0.1051]], "relaxed_in": "r²SCAN+U (U = 2.4 eV on Ni and 1.7 eV on Mn)", "starting_structure": "a calculated one from the Materials Project"}, "ground_state": {"method": "r²SCAN+U", "program": "dft", "energy_above_hull_meV_per_atom": 55, "magnetic_order": "ferrimagnetic", "kind_of_order_is_decided_in_this_method": false}, "notes_on_the_results": {"notes": ["Every transition is moved up by 1.15 eV, which makes the least direct gap 2.22 eV, as in HSE06. That is also its band gap.", "The transition across r²SCAN+U's least direct gap, at Γ, is weak: its Kane energy 2|p|²/m is 0.02 eV, as a mean over polarisations (0.00 along a, 0.00 along b and 0.05 along c). The first transition at that point whose mean Kane energy is 1 eV or more lies 2.15 eV higher.", "Direct absorption that is under 1 per μm, but can still matter in a thick piece, begins at the least direct gap of 2.22 eV.", "Some polarisation reaches 1 per μm at 3.10 eV, and at 3.58 eV all of them do, a spread of 0.48 eV. By axis, it is first reached at 3.48 eV along a, 3.10 eV along b and 3.58 eV along c. In between, the strongest absorption falls back to 1.1 per μm, at 3.29 eV.", "Up to 9 eV, the mean ε₂, smoothed by 0.1 eV, has peaks of 3.2 at 4.5 eV, 2.5 at 5.9 eV and 2.5 at 7.2 eV.", "The mean index rises by 0.0507 from 656 to 486 nm, for an Abbe number of 18.7, which doesn't count, since the crystal absorbs at or near those wavelengths.", "Sunlight (AM1.5G) offers 10.2 mA/cm² above the band gap of 2.22 eV, of which a film 500 nm thick on a mirror, with no reflection at its front, absorbs 2.9. With only the radiative loss of a perfect absorber with that gap, a film's efficiency would be 5.0%. That is as uncertain as the absorption near the edge.", "The shift exceeds the gap that it corrects, so the strength of the absorption near the edge is uncertain. Where that absorption is strong, the index is uncertain too, even at long wavelengths. In a magnet one shift for all transitions is crude, and those within an ion's own shell, which colour many such crystals, are missing.", "The remaining notes are on the crystal's structure and ground state.", "The magnetic order is undecided, since the lowest states are too close to rank with confidence.", "The gap depends on the order: in r²SCAN+U and on the same k-points, another state, with opposed spins and no net moment, has a gap that is 0.19 eV wider."]}, "run_times": {"this_property": ["HSE06 single point with band energies (56 atoms, 18 k-points, bands at 6 k-points, spin-polarised): 2.6 min on 32 vCPUs (Intel Xeon).", "r²SCAN+U single point with independent-particle optics (56 atoms, 64 k-points, 398 bands, k·p interpolation between the k-points, spin-polarised): 4.0 min on 16 vCPUs (Intel Xeon).", "r²SCAN+U single point with independent-particle optics (56 atoms, 64 k-points, 1 k-point for the optics, 108 empty bands, spin-polarised): 3.9 min on 16 vCPUs (Intel Xeon).", "Together these used 3.5 vCPU-hours."]}}